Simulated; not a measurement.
{"formula": "Zn2P2O7", "space_group": "C2/m", "property": "Bader charges", "method": {"name": "r²SCAN, with Bader's analysis of the density", "program": "our DFT code", "known_error": "In our tests on over 100 crystals, our DFT code's and VASP's mean charges of an element differed by 0.01 e in the median, and by about 0.3 e at most, in perchlorates, where our DFT code's match a calculation with all the electrons."}, "notes": ["Sites are numbered by element in the order of the structure's list, and are given only where an element's atoms differ by 0.05 e or more.", "A Bader charge is not an oxidation state: in a salt it's usually smaller, and in an alloy it also counts how the atoms share the space.", "Our own script averages the atoms' charges, and gives any maximum of the density on a bond between two like atoms of a non-metal or metalloid to those atoms.", "The remaining notes are on the crystal's structure and ground state.", "A real form can lie above another if it is made at high pressure or temperature. DFT can also misrank two forms, as r²SCAN puts rutile above anatase, and hcp Co above bcc.", "The gap in r²SCAN is typically 20 to 30% too narrow, by our tests."], "values": {"mean_charges_e": {"Zn": 1.47, "P": 3.9, "O": -1.53}, "charges_of_unlike_sites_e": {"O1": -1.64, "O2": -1.51, "O3": -1.52}, "mean_basin_volumes_Å3": {"Zn": 9.3, "P": 2.7, "O": 13.5}}, "structure": {"cell": {"a": 6.563, "b": 8.263, "c": 4.513, "beta": 104.86}, "sites": [["Zn", "4g", 0, 0.3094, 0], ["P", "4i", 0.2157, 0, 0.4071], ["O", "2c", 0, 0, 0.5], ["O", "4i", 0.382, 0, 0.7136], ["O", "8j", 0.2224, 0.153, 0.222]], "relaxed_in": "r²SCAN", "starting_structure": "a calculated one from the Materials Project"}, "ground_state": {"method": "r²SCAN", "program": "our DFT code", "energy_above_hull_meV_per_atom": 10, "magnetic_order": "none"}, "notes_on_the_results": {"notes": ["The remaining notes are on the crystal's structure and ground state.", "The crystal lies 10 meV per atom above another structure of this formula, one from the Materials Project in space group Pbcm."]}, "run_times": {"this_property": ["Our DFT code, r²SCAN single point with Bader charges (11 atoms, 324 k-points): 12 s on 4 vCPUs (AMD EPYC)."]}}